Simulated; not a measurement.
{"formula": "CaPuTi2O6", "space_group": "Pc", "property": "magnetic ground state among collinear orders", "method": {"name": "r²SCAN+U (U = 1 eV on Pu and 1.4 eV on Ti)", "program": "dft", "known_error": "Our tests don't give its error for the magnetic order of a compound of Np or Pu, and it can choose the wrong order, or give one to a crystal that really has none."}, "notes": ["The moments are spins alone, and a site's is that within a sphere whose radius is about 0.4 of its atom's shortest bond.", "A label such as Ti2 counts that element's sites, in the structure's order.", "The values with spin–orbit coupling rest on a further run, with no atom moved and the spins started along c. All the others leave it out. A small change in an actinide's spin doesn't show that the coupling matters little.", "The moments on plutonium are the spins alone, without the orbital moment, which opposes the spin and is usually as large or larger. The real moments on plutonium, and their order, may be quite different, or they may vanish. With five 5f electrons plutonium's real moment is about 1 μB at most, and with six it is zero, so a larger spin here doesn't mean a larger real moment.", "In our tests on oxides, the gap in r²SCAN with a U missed measured ones by 0.5 eV on average, and was about as often too wide as too narrow.", "With a U, an order of the d orbitals can distort a crystal far more than it really does."], "caution": "Some of these results are doubtful; see the notes after them.", "values": {"magnetic_order": "antiferromagnetic", "kind_of_order_is_decided_in_this_method": true, "net_moment_μB_per_formula_unit": 0.0, "site_moments_μB": {"Pu": [4.38, -4.38], "Ti2": [0.58, -0.58], "Ti1": [0.05, -0.05]}, "with_spin_orbit": {"sizes_of_spin_moments_μB": {"Pu": 4.21, "Ti": {"from": 0.05, "to": 0.58}}}, "without_it_on_the_same_k_points": {"sizes_of_spin_moments_μB": {"Pu": 4.38, "Ti": {"from": 0.05, "to": 0.58}}}, "list_of_orders": [{"order": "the ground state's order (spins opposed in all of the Pu–Ti2 pairs at 3.22 Å, half at 3.34 Å, none at 3.58 Å, none of the Pu–Pu pairs at 5.25 Å and all at 5.30 Å)", "energy_meV_per_magnetic_atom": -10.3}, {"order": "spins opposed in all of the Pu–Ti2 pairs at 3.22 Å, all at 3.34 Å, all at 3.58 Å, none of the Pu–Pu pairs at 5.25 Å and none at 5.30 Å", "energy_meV_per_magnetic_atom": -8.1}, {"order": "spins opposed in all of the Pu–Ti2 pairs at 3.22 Å, none at 3.34 Å, none at 3.58 Å, all of the Pu–Pu pairs at 5.25 Å and all at 5.30 Å", "energy_meV_per_magnetic_atom": -8.0}, {"order": "parallel spins", "energy_meV_per_magnetic_atom": 0}]}, "structure": {"cell": {"a": 5.466, "b": 5.518, "c": 9.445, "beta": 124.78}, "sites": [["Ca", "2a", 0, 0.2009, 0], ["Pu", "2a", 0.486, 0.2934, 0.4981], ["Ti", "2a", 0.2433, 0.2484, 0.7504], ["Ti", "2a", 0.7409, 0.2507, 0.2488], ["O", "2a", 0.089, 0.0441, 0.2925], ["O", "2a", 0.3962, 0.4599, 0.2087], ["O", "2a", 0.4947, 0.0464, 0.7061], ["O", "2a", 0.5674, 0.264, 0.9943], ["O", "2a", 0.9158, 0.2245, 0.5053], ["O", "2a", 0.9888, 0.4539, 0.7926]], "relaxed_in": "r²SCAN+U (U = 1 eV on Pu and 1.4 eV on Ti)", "starting_structure": "a guess, made by putting other elements into another crystal's structure, and relaxing or resizing it with learned potentials"}, "ground_state": {"method": "r²SCAN+U", "program": "dft", "energy_above_hull_meV_per_atom": 0}, "notes_on_the_results": {"notes": ["By their coarse meshes of k-points, the list's energies can be several meV off.", "The crystal's relaxation began in space group Pmn2_1 with 20 atoms in the primitive cell, and didn't keep that symmetry.", "Spins are opposed in all of the Pu–Ti2 pairs at 3.18 Å and in half at 3.36 Å. The pairs that O bridges at over 140° are Pu–O–Pu at 5.24 Å (160°), all parallel; and Pu–O–Pu at 5.29 Å (159°) and 5.52 Å (161°), all opposed.", "This is the lowest state found from 18 collinear starts. The list's distances and energies, per magnetic atom, are from rougher runs with fewer k-points, on the structure relaxed from parallel spins. With the two compared states relaxed and with the full k-points, this state lies 14.2 meV per magnetic atom below parallel spins. The list leaves out further states, from −7.7 up. The atoms that count as magnetic here are all of the Pu and half of the Ti.", "The electrons with a U may settle in several states, and this is the lowest that a search found in this cell. The orbitals with a U have less symmetry than the starting structure, and the atoms were free to follow.", "The ground state's band edges weren't searched for again with spin–orbit coupling, so its gap with that may be too wide."]}}